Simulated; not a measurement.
{"formula": "Fe2VO3(PO4)", "space_group": "Cm", "property": "piezoelectric response", "method": {"name": "r²SCAN+U (U = 2.5 eV on Fe and 1 eV on V), from the Berry phases and stresses of strained cells, the Born charges and the vibrations at Γ, at 0 K", "program": "dft", "known_error": "In our tests of r²SCAN on three crystals like wurtzite, d₃₃ was 2 to 20% from the measured one, and a soft crystal's coefficients, or those whose electrons' and atoms' parts largely cancel, can be much further off; none of those tests was on a magnet."}, "notes": ["The remaining notes are on the crystal's structure and ground state.", "In our tests on oxides, the gap in r²SCAN with a U missed measured ones by 0.5 eV on average, and was about as often too wide as too narrow.", "r²SCAN+U can choose the wrong magnetic order, or give one to a crystal that really has none."], "caution": "Some of these results are doubtful; see the notes after them.", "values": {"largest_longitudinal_e_C_per_m2": null, "largest_longitudinal_d_pC_per_N": null, "largest_shear_d_pC_per_N": null, "size_of_hydrostatic_d_pC_per_N": null, "largest_longitudinal_g_mV_m_per_N": null, "largest_thickness_coupling_k2_percent": null, "largest_shear_thickness_coupling_k2_percent": null, "largest_clamped_film_e31f_C_per_m2": null, "largest_harvesting_figure_GPa": null, "e_C_per_m2": null, "d_pC_per_N": null}, "structure": {"cell": {"a": 6.428, "b": 8.59, "c": 4.72, "beta": 101.43}, "sites": [["Fe", "4b", 0, 0.1916, 0], ["V", "2a", 0.2621, 0, 0.5944], ["P", "2a", 0.7341, 0, 0.4053], ["O", "2a", 0.1279, 0, 0.2471], ["O", "2a", 0.5303, 0, 0.533], ["O", "2a", 0.9165, 0, 0.6741], ["O", "4b", 0.2376, 0.3528, 0.2214], ["O", "4b", 0.2599, 0.1681, 0.7879]], "relaxed_in": "r²SCAN+U (U = 2.5 eV on Fe and 1 eV on V)", "starting_structure": "a calculated one from the Open Quantum Materials Database"}, "ground_state": {"method": "r²SCAN+U", "program": "dft", "energy_above_hull_meV_per_atom": 20, "magnetic_order": "ferromagnetic", "kind_of_order_is_decided_in_this_method": false}, "notes_on_the_results": {"notes": ["No reliable coefficients were found. A vibration at Γ is imaginary, at 100i cm⁻¹, so in r²SCAN+U the crystal would distort, unless zero-point motion or heat holds it. The response to a strain is given only at a minimum. That vibration's kinetic energy is 80% Fe and 20% O. Moving the atoms along the vibration at 100i cm⁻¹ would lower the space group to P1.", "The remaining notes are on the crystal's structure and ground state.", "The magnetic order is undecided, since the lowest states are too close to rank with confidence."]}, "run_times": {"this_property": ["r²SCAN+U finite-difference Γ-point phonons with their ground state (11 atoms, 200 k-points, spin-polarised): 16 min on 16 vCPUs (Intel Xeon).", "r²SCAN+U single point with Berry-phase polarisation, 39 runs (11 atoms, 392 k-points, spin-polarised): 17 s to 2.5 min each on 16 vCPUs, summing to 44 min.", "HSE06 single point (11 atoms, 75 k-points, spin-polarised): 5.3 min on 16 vCPUs (Intel Xeon).", "HSE06 DFPT permittivity and Born charges with their ground state (11 atoms, 75 k-points, further k-points of its own for the field's response, spin-polarised): 3.6 min on 32 vCPUs (Intel Xeon).", "Together these used 19 vCPU-hours."]}}